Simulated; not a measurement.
{"formula": "SrNbO3", "space_group": "Pnma", "property": "Seebeck coefficient against doping and temperature", "of": {"carriers": "electrons"}, "method": {"name": "Boltzmann equation at a constant relaxation time, on r²SCAN's bands with spin–orbit coupling", "program": "The DFT code and BoltzTraP2 26.3.1", "known_error": "In our tests on six undoped semimetals at 300 K, it had the wrong sign in four, and missed the measured coefficients by 9 to 177 μV/K. In later tests with the DFT code on ScAs and WSi₂, whose bands overlap by over 1 eV, it had the right signs, and missed their small coefficients by up to 7 μV/K. Our only test on a doped crystal whose bands overlap by over 0.1 eV in r²SCAN was Cu₃SbSe₄, which is really a semiconductor, and there it missed measured coefficients by up to 340 μV/K."}, "notes": ["Each mass is that of one parabolic band with as many electrons and the same conductivity or Seebeck coefficient. Those are of the electrons alone, and count the undoped crystal's own among them. The Seebeck mass is null where no such band was found.", "The values without an axis are for grains of all orientations side by side.", "While one sign of carrier conducts, the coefficient depends on how the relaxation time changes with energy, and not on its length. The second set of values has scattering in proportion to the density of states, which in doped crystals missed measurements by more, nearly always falling short, and sometimes had the wrong sign. Among undoped semimetals it had the measured sign in CoSi, NbP, NbAs, TaAs and ScAs, but on r²SCAN's bands not in Fe₂VAl.", "Doping only moves the Fermi level in the static crystal's bands, which is crude at 10²¹ per cm³. Phonon drag and polarons are left out, and whether the crystal can be so doped or so heated isn't calculated."], "caution": "Some of these results are doubtful; see the notes after them.", "structure": {"cell": {"a": 5.687, "b": 8.08, "c": 5.692}, "sites": [["Sr", "4c", 0.0119, 0.25, 0.5001], ["Nb", "4a", 0, 0, 0], ["O", "4c", 0.4965, 0.25, 0.4687], ["O", "8d", 0.224, 0.5158, 0.276]], "relaxed_in": "r²SCAN", "starting_structure": "a measured one from the Crystallography Open Database"}, "values": {"seebeck_coefficient_microvolt_per_K": null}, "ground_state": {"method": "r²SCAN", "program": "dft", "energy_above_hull_meV_per_atom": 0, "magnetic_order": "none"}, "notes_on_the_results": {"notes": ["The interpolation misses further points by about 23 meV, which is more than our check allows. So the figures are only a guide, and aren't counted as this crystal's values.", "The undoped crystal's own electrons and holes change the coefficient by 10 μV/K or more up to 10²¹ per cm³ at 300 K, up to 10²¹ at 600 K and up to 10²¹ at 900 K, and the second set's often at heavier doping and lower temperature too. Those values, of which some even have their sign reversed, hang on the overlap, and on giving electrons and holes the same relaxation time. r²SCAN can close a real gap.", "The bands have an overlap of 1.79 eV, against an overlap of 1.85 eV without spin–orbit coupling. A narrow gap or an overlap can change much with the method, and these results with it.", "Within 0.3 eV of their bottom, the conduction bands have minima at Γ (one valley) and at Γ (one valley, 0.19 eV higher).", "BoltzTraP2 interpolated the bands from 729 k-points that symmetry leaves distinct, and misses further points in and around the overlap by about 23 meV.", "If the real crystal has a gap, even HSE06 may leave it too narrow or closed, since the structure was relaxed without one, which can move the bonds that set it.", "The undoped values hang on the overlap, and the coefficient above all on the assumption that electrons and holes have the same relaxation time. At 900 K the two sets disagree even in its sign, so the bands alone don't settle it.", "The highest power factor is sought among the dopings of 10¹⁷ to 10²¹ per cm³ that give the coefficient the carriers' own sign, and leave the Fermi level within 0.5 eV of the overlap. At 300 and 900 K it is still rising at one of those limits. At 600 K there is no such doping. At 300 and 900 K its coefficient is under 100 μV/K in size, so the carriers' own conduction of heat would leave a poor thermoelectric."]}, "run_times": {"this_property": ["r²SCAN+SOC single point with band energies, 6 runs (20 atoms, 200 k-points): from 31 s (bands at 36 k-points) to 2.9 min (bands at 126 k-points) on 16 vCPUs, summing to 8.5 min.", "BoltzTraP2, band interpolation and Boltzmann transport (20 atoms, 12 bands, 729 irreducible k-points): 19 s on 4 vCPUs (AMD EPYC).", "BoltzTraP2, band interpolation and search for valleys (20 atoms, 12 bands, 729 irreducible k-points): 14 s on 4 vCPUs (AMD EPYC).", "Together these used 2.3 vCPU-hours."]}}